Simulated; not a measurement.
{"formula": "AsP", "space_group": "C2/m", "property": "point defect", "of": {"defect": "P vacancy"}, "method": {"name": "HSE06 supercell at one k-point, with the atoms held where r²SCAN+rVV10 left them after a search in PBEsol, and corrected for its size", "program": "VASP 6.6.1, with our DFT code for the band gap and the permittivities, and pydefect 0.10.1 for the correction", "known_error": "Seven anion vacancies' levels were 0.5 eV from measured ones on average; those tests had no host whose gap r²SCAN closes."}, "caution": "Some of these results are doubtful; see the notes after them.", "structure": {"cell": {"a": 10.958, "b": 3.417, "c": 5.94, "beta": 122.3}, "sites": [["As", "4i", 0.1722, 0, 0.338], ["P", "4i", 0.3127, 0, 0.143]], "relaxed_in": "r²SCAN+rVV10", "starting_structure": "a calculated one from the Alexandria database"}, "values": {"host_band_gap_eV": 0.27, "stable_charges": null, "transition_levels": [{"charges": "+3/+2", "above_valence_band_eV": null, "below_conduction_band_eV": null}, {"charges": "+2/+1", "above_valence_band_eV": null, "below_conduction_band_eV": null}, {"charges": "+1/0", "above_valence_band_eV": null, "below_conduction_band_eV": null}]}, "ground_state": {"method": "r²SCAN+rVV10", "program": "our DFT code", "energy_above_hull_meV_per_atom": 56, "magnetic_order": "none"}, "notes_on_the_results": {"notes": ["Charges from +3 to +1 were calculated, in a supercell of 48 atoms whose images lie 11.0 Å apart. There, at one mean-value k-point, away from Γ, VASP relaxed twelve defect structures with PBEsol, and then, with r²SCAN+rVV10, the best at each charge that the defect held. A relaxation stops, often at its first step in the second functional, once it is predicted to gain under 4 meV more in the first or 8 meV in the second, and that gain is counted. One that runs out of steps may have up to 50 meV left. The size correction (after Kumagai and Oba) uses a static permittivity of 5.8 to 10.9 by axis, from our DFT code's perturbation theory with r²SCAN. That functional gives this crystal next to no gap, so the permittivity is a rough one, from a coarse k-mesh that avoids the points of high symmetry, and with the response to a field in HSE06.", "VASP then ran HSE06 on two of the defect's structures and on the perfect cell, with the atoms held. Those are the states that were stable in r²SCAN or might become so, and the hybrid hasn't tested any other charge. The valence-band top is the perfect cell's highest level, moved by r²SCAN's step from its k-point to the true top, and the gap of 0.3 eV is HSE06's by our DFT code.", "The study in r²SCAN has these doubts. A separate search, for the crystal's doping limits, found this defect lower, with a formation energy at the valence-band top of 1.86 eV at a charge of −1 and 3.83 eV at −3. So which charges are stable isn't settled, nor is any level or energy that this undercuts. Whether a charge more negative than +2 is stable isn't known, since that turns on an energy that this method can't give. The hybrid ran only on its structures, so a level beside a charge of +3, +2, +1, 0, −1 and −3 isn't settled here either.", "As the Fermi level rises through the gap, the defect's charge seems to go from +3 to +2, then +1, then 0. (+3/+2) isn't settled: at a charge of +2, no state was found that holds its electron, but with a calculated band mass of 0.25 free-electron masses that would be bound too tightly for a hydrogen-like model. (+2/+1) isn't settled: at a charge of +2, no state was found that holds its electron, but with a calculated band mass of 0.25 free-electron masses that would be bound too tightly for a hydrogen-like model. (+1/0) isn't settled: at a charge of +1, a further electron may well be held like the one before it, but this method can't show by how much. It isn't known whether the defect can turn negative.", "Counting from the valence-band top, the study from r²SCAN+rVV10's energies, in the same gap, has (+3/+2) not settled; (+2/+1) not settled; (+1/0) not settled. Not all of that study's levels are settled.", "At a charge of +3, one As atom nearby moves 2.7 Å, into the empty site, and then has 2 P at 2.34 Å, and 5 atoms have between them formed 2 As–P bonds of 2.34 Å and 1 As–As bond of 2.82 Å.", "In HSE06 some of the charge is in a band at a charge of +2, so that state is left out.", "At a charge of +3 a carrier has a wide orbital, which in so small a cell gains up to 0.12 eV too much by exchange with itself, so it may be bound that much less.", "These further numbers aren't settled. A state at a charge of +2 isn't counted, since some of the charge is in a band. If it is counted, then by HSE06's own states, at +3 and +2, (+3/+2) lies 1.46 eV inside the valence band, and the charge is +2 throughout the gap. The energy of so spread a hole depends on the cell. At its one k-point, the perfect crystal's highest filled level lies 0.15 eV below the valence-band top, and the hole gains up to 0.12 eV by exchange with itself.", "With so narrow a gap in r²SCAN the bands are far from parabolic, so the band mass is rough, and so is a shallow level's depth. Only the nearest neighbours are listed, so longer bonds may be left out.", "In r²SCAN+rVV10 the crystal's bands meet or nearly do, so its step to the valence-band top is rough.", "The remaining notes are on the crystal's structure and ground state.", "Another structure of this formula, one from the Materials Project in space group C2/m too but with its atoms arranged differently, lies 31 meV per atom below the crystal.", "The ground state's bands, in r²SCAN+rVV10, touch or overlap only slightly, and that functional can close a real gap."]}, "run_times": {"this_property": ["Our DFT code, r²SCAN single point, 2 runs (4 atoms): 4 s (108 k-points) and 8 s (384 k-points) on 4 vCPUs (AMD EPYC).", "Our DFT code, r²SCAN single point (4 atoms, 2,304 k-points): 10 s on 16 vCPUs (AMD EPYC).", "Our DFT code, r²SCAN single point with band energies, 2 runs (4 atoms, 560 k-points): 8 s (bands at 614 k-points) and 15 s (bands at 2,242 k-points) on 16 vCPUs (AMD EPYC).", "Our DFT code, r²SCAN single point with band energies, 3 runs (4 atoms): from 7 s (225 k-points, bands at 4 k-points) to 11 s (560 k-points, bands at 30 k-points) on 4 vCPUs, summing to 27 s.", "Our DFT code, HSE06 single point with band energies, 4 runs (4 atoms, 189 k-points): from 63 s (bands at 5 k-points) to 99 s (bands at 11 k-points) on 16 vCPUs (Intel Xeon), summing to 5.5 min.", "Our DFT code, r²SCAN DFPT permittivity and Born charges with their ground state (4 atoms, 108 k-points): 3.5 min on 4 vCPUs (Intel Xeon).", "Our DFT code, HSE06 DFPT permittivity and Born charges with their ground state (4 atoms, 108 k-points): 27 min on 16 vCPUs (Intel Xeon).", "Our DFT code, r²SCAN DFPT Γ-point phonons with their ground state (4 atoms, 108 k-points): 15 s on 16 vCPUs (Intel Xeon).", "pydefect, finite-size charge corrections, 17 runs: 2 to 4 s each on 4 vCPUs (AMD EPYC), summing to 47 s.", "Its runs, timed or not, include those on the perfect crystal, and the semilocal search for the defect's structures."]}}